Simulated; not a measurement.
{"formula": "FeBeSi", "space_group": "I4mm", "property": "relaxed structure and formation energy", "method": {"name": "r²SCAN", "program": "dft", "known_error": "On alloys and other crystals with few anions or none in our tests, it missed measured formation enthalpies by 0.05 eV per atom and volumes by 1.5% on average. Its competing phases and elements may have used any of our builds. Put on one zero, their energies agreed within 0.13 meV per atom in nine of ten, but about one magnetic run in fifty ended in another state."}, "notes": ["A learned potential took the relaxation's first steps, and DFT finished it. No distortion of lower symmetry was looked for, except any that an order of spins or orbitals brings, so the crystal may be unstable against one.", "The hull is built from a list of measured and predicted phases of these elements, in the same method. Most of those were relaxed by a learned potential and then loosely by DFT, which in a few left the potential's cell as it was.", "In our tests the cohesive energies of 22 transition metals missed by 0.4 eV per atom on average, and a compound carries its elements' errors in proportion.", "The formation energy is relative to ferromagnetic bcc Fe, hcp Be and diamond Si.", "r²SCAN puts the magnetic metals Cr, Fe and Co too low in energy beside many of their compounds, so one that has been made can seem unstable, most of all where that element is among its competing phases. In our tests, the formation energies of CoSb, Co₂P, Zr₂Co, HfCo₂, FeGe, FeSi and Cr₃Si lay about 0.1 to 0.2 eV per atom above measured ones, but those of Pt's alloys with Cr or Fe (CrPt₃, FePt, FePt₃ and Fe₃Pt) lay about as far below.", "In an intermetallic compound, boride, carbide or silicide of a transition metal, the gap in r²SCAN can be too wide as well as too narrow."], "caution": "Some of these results are doubtful; see the notes after them.", "values": {"formation_energy_eV_per_atom": -0.253, "energy_above_hull_meV_per_atom": 17, "cohesive_energy_eV_per_atom": 4.63, "band_gap_eV": 0.62, "gap_is_direct": false, "least_direct_gap_eV": 1.1, "density_g_per_cm3": 5.4, "volume_Å3_per_atom": 9.53, "magnetic_order": "none", "dimensions_of_bonding": 3, "is_polar": true, "nearest_neighbours_Å": {"Fe–Be": 2.28, "Fe–Si": 2.33}, "neighbours": {"Fe": "5 Be (4 at 2.28 and 1 at 2.52 Å), 5 Si (4 at 2.33 and 1 at 2.42 Å) and 4 Fe at 2.79 Å", "Be": "5 Fe (4 at 2.28 and 1 at 2.52 Å) and 5 Si (4 at 2.35 and 1 at 2.39 Å)", "Si": "5 Fe (4 at 2.33 and 1 at 2.42 Å) and 5 Be (4 at 2.35 and 1 at 2.39 Å)"}, "shortest_distances_of_other_pairs_Å": {"Be–Be": 2.79, "Si–Si": 2.79}, "lowest_mixture_of_other_formulas": [{"formula": "FeBe2", "space_group": "P6_3/mmc", "share_of_atoms": 0.5, "formation_energy_eV_per_atom": -0.233, "structure_is_from": "the Materials Project"}, {"formula": "FeSi2", "space_group": "Cmce", "share_of_atoms": 0.5, "formation_energy_eV_per_atom": -0.284, "structure_is_from": "the Materials Project"}], "energy_above_that_mixture_meV_per_atom": 5}, "measured": ["Measured on FeSiBe (Γ): density 5.13 g/cm³."], "structure": {"cell": {"a": 2.795, "c": 7.325}, "sites": [["Fe", "2a", 0, 0, 0], ["Be", "2a", 0, 0, 0.3437], ["Si", "2a", 0, 0, 0.6693]], "relaxed_in": "r²SCAN", "before_relaxation": {"source": "a calculated one from the Alexandria database", "space_group": "I4mm", "cell": {"a": 2.822, "c": 7.357}, "sites": [["Fe", "2a", 0, 0, 0], ["Be", "2a", 0, 0, 0.3429], ["Si", "2a", 0, 0, 0.67]]}}, "notes_on_the_results": {"notes": ["With a gap as narrow as this crystal's, r²SCAN can put the wrong valley lowest, as it does in Ge.", "The crystal lies 17 meV per atom above another structure of this formula, one from Alexandria in space group Fdd2. That structure has a formation energy of −0.270 eV per atom and 9.6 Å³ per atom, and is listed with 6 atoms in its primitive cell. On its own mesh of k-points, that structure's gap is 1.0 eV in r²SCAN (a full calculation, which looks between those k-points, may find it up to 1 eV narrower, or closed).", "No moments survive from a start with parallel spins.", "The band gap is indirect, from a point near k = (0.23, 0.23, 0) to a point near k = (0.31, 0.31, 1). The least direct gap lies at a point near k = (0.5, 0.38, 0.5). Here k is in the reciprocal axes of the conventional cell."]}, "run_times": {"relaxation_and_ground_state": ["The learned potential PET-OMat, first guess at the structure, which DFT may not use (3 atoms): 11 s on 4 vCPUs (Intel Xeon).", "r²SCAN single point, 2 runs (3 atoms): 5 s (288 k-points, spin-polarised) and 6 s (1,600 k-points) on 4 vCPUs (Intel Xeon).", "r²SCAN relaxation (3 atoms, 600 k-points, 5 steps): 10 s on 4 vCPUs (Intel Xeon).", "r²SCAN single point with band energies, 3 runs (3 atoms, 864 k-points): from 5 s (bands at 22 k-points) to 11 s (bands at 348 k-points) on 4 vCPUs (Intel Xeon), summing to 21 s.", "Together these used 3.5 vCPU-minutes."]}}